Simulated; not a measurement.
{"material": "Pd(111) on W-ended WC(0001) (tungsten carbide structure)", "family": "metal films on conducting carbides and nitrides", "design": {"metal": "Pd(111)", "substrate": "WC(0001):W"}, "interface": "Pd(111) on W-ended WC(0001) (tungsten carbide structure)", "metal_structure": "fcc", "model": "A clean film on a clean face, at 0 K. It is strained to a common cell with at least six of its atoms to a layer, and never to a smaller one or a multiple of that, even where the two lattices match, so it usually meets the face at many different sites. The work of adhesion is the work to part them, or twice the metal's surface energy if that is less. The contact angle follows from it by the Young–Dupré equation.", "method": "r²SCAN+rVV10 with PAW at 450 eV, in the DFT code. The learned potential PET-MAD searched for the face's reconstruction and the film's placing, and DFT relaxed the lowest that it found, with the ceramic's lower half held and the film's outer layers rigid. There is no dipole correction. Each material's crystal and surface energy, and an insulator's band edges, were calculated once beforehand, and aren't among this design's timed runs.", "check_against_measurements": {"summary": "The work of adhesion was compared with published wetting, mostly read at second hand (Samsonov 1980, Xiao 1996, Nicholas 1998, Frage 2002, and others). Nearly all is of liquid drops, whose works were divided by 0.78, the median ratio of the liquids' measured tensions to the calculated surface energies. Only six pairs on these crystals were scored, too few for a verdict. Changes between Ag, Cu, Co and Ni on TiN were 0.89 J/m² off, against 1.68 for predicting none. The one change of substrate was 2.7 J/m² off, against a single doubtful angle for Co on ZrN, so the least change is supported only for a change of metal. On TiN and TiC, Ag, Cu, Co and Sn came out 0.5 to 1.2 J/m² too high. Pairs that reacted in the laboratory or were disputed were left out, though some are allowed here, such as Co on TiC. The angle was not scored, and the height is unchecked. Those six are all on the rock salt structure. Two that were found later, Cu on Mo₂C and Ag on Ti₂SnC, were missed by 0.1 and 0.2 J/m². The second was calculated to wet fully, so its value is just twice silver's surface energy. The other structures are unchecked, as are films of Sb, Bi and compounds.", "properties": {"work of adhesion": {"bar": "missed, with an error in a change of 1.30 J/m² where at most 0.45 was allowed, on 4 independent changes where 8 were needed", "least_change_taken_as_resolved": "1.5 J/m²"}}}, "work_of_adhesion_J_per_m2": 3.78, "work_to_part_J_per_m2": 5.12, "work_to_part_before_sides_relax_J_per_m2": 5.39, "work_to_part_by_PET_MAD_J_per_m2": 4.52, "contact_angle_degrees": 0, "metal_surface_energy_J_per_m2": 1.89, "ceramic_surface_energy_mean_of_both_faces_J_per_m2": 5.39, "first_layer_above_highest_ceramic_atom_angstrom": 2.22, "first_layer_to_nearest_ceramic_atom": {"Pd–W": {"least_angstrom": 2.46, "mean_angstrom": 2.57}, "Pd–C": {"least_angstrom": 3.54, "mean_angstrom": 3.69}}, "area_angstrom2": 87.8, "film_principal_strains": [0.0148, 0.0148], "angle_as_laid_between_film_shortest_in_plane_bond_and_face_shortest_repeat_degrees": 16.1, "k_mesh": [3, 3, 1], "structure_relaxed_by_PET_MAD": {"cell_angstrom": [[-8.72, 5.035, 0.0], [-8.72, -5.035, 0.0], [0.0, 0.0, 26.829]], "elements": ["W", "W", "W", "W", "W", "W", "W", "W", "W", "W", "W", "W", "C", "C", "C", "C", "C", "C", "C", "C", "C", "C", "C", "C", "W", "W", "W", "W", "W", "W", "W", "W", "W", "W", "W", "W", "C", "C", "C", "C", "C", "C", "C", "C", "C", "C", "C", "C", "W", "W", "W", "W", "W", "W", "W", "W", "W", "W", "W", "W", "C", "C", "C", "C", "C", "C", "C", "C", "C", "C", "C", "C", "Pd", "Pd", "Pd", "Pd", "Pd", "Pd", "Pd", "Pd", "Pd", "Pd", "Pd", "Pd", "Pd", "Pd", "Pd", "Pd", "Pd", "Pd", "Pd", "Pd", "Pd", "Pd", "Pd", "Pd", "Pd", "Pd", "Pd", "Pd", "Pd", "Pd", "Pd", "Pd", "Pd", "Pd", "Pd", "Pd", "Pd", "Pd", "Pd", "Pd", "Pd", "Pd", "Pd", "Pd", "Pd", "Pd", "Pd", "Pd", "Pd", "Pd", "Pd", "Pd"], "positions_angstrom": [[-14.516, -0.054, 12.301], [-11.607, -0.004, 12.298], [-10.196, 2.557, 12.298], [-10.152, -2.483, 12.302], [-8.774, -0.046, 12.305], [-7.353, 2.475, 12.302], [-7.183, -2.573, 12.302], [-5.842, -0.026, 12.315], [-13.107, -2.49, 12.298], [-4.278, -2.538, 12.299], [-2.9, 0.107, 12.302], [-8.706, -5.018, 12.297], [-14.567, -1.698, 10.9], [-11.634, -1.686, 10.897], [-10.169, 0.852, 10.896], [-10.166, -4.181, 10.894], [-8.69, -1.702, 10.905], [-7.281, 0.819, 10.908], [-7.251, -4.211, 10.894], [-5.787, -1.69, 10.908], [-4.382, 0.845, 10.912], [-13.081, 0.837, 10.899], [-2.902, -1.636, 10.902], [-8.731, 3.365, 10.893], [-14.533, -0.004, 9.474], [-11.627, 0.0, 9.477], [-10.174, 2.524, 9.473], [-10.171, -2.516, 9.475], [-8.72, -0.004, 9.477], [-7.273, 2.512, 9.476], [-7.258, -2.521, 9.476], [-5.815, -0.003, 9.473], [-4.368, 2.516, 9.474], [-4.355, -2.513, 9.474], [-2.91, 0.009, 9.474], [0.001, 0.002, 9.473], [-5.813, 3.356, 8.089], [-11.627, -1.678, 8.089], [-10.173, 0.839, 8.089], [-1.453, 0.839, 8.089], [-8.72, -1.678, 8.089], [-7.267, 0.839, 8.089], [-7.267, -4.196, 8.089], [-5.813, -1.678, 8.089], [-4.36, 0.839, 8.089], [-13.08, 0.839, 8.089], [-2.907, -1.678, 8.089], [-8.72, 3.356, 8.089], [-14.537, 0.001, 6.59], [-11.63, 0.001, 6.59], [-10.177, 2.518, 6.59], [-10.177, -2.516, 6.59], [-8.723, 0.001, 6.59], [-7.27, 2.518, 6.59], [-7.27, -2.516, 6.59], [-5.817, 0.001, 6.59], [-4.363, 2.518, 6.59], [-4.363, -2.516, 6.59], [-2.91, 0.001, 6.59], [-0.003, 0.001, 6.59], [-5.82, 3.357, 5.5], [-11.633, -1.677, 5.5], [-10.18, 0.84, 5.5], [-1.46, 0.84, 5.5], [-8.727, -1.677, 5.5], [-7.273, 0.84, 5.5], [-7.273, -4.195, 5.5], [-5.82, -1.677, 5.5], [-4.367, 0.84, 5.5], [-13.087, 0.84, 5.5], [-2.913, -1.677, 5.5], [-8.727, 3.357, 5.5], [-21.025, 1.947, 14.625], [-23.608, 2.931, 14.54], [-17.678, -1.493, 14.499], [-25.656, 0.988, 14.583], [-20.465, -0.917, 14.607], [-19.736, -3.482, 14.566], [-19.155, 3.969, 14.562], [-23.053, 0.16, 14.744], [-22.667, -2.545, 14.625], [-13.063, -0.182, 14.556], [-25.301, -1.696, 14.596], [-15.846, 0.585, 14.497], [-18.5, 1.146, 14.523], [-20.67, 3.614, 16.836], [-14.633, -0.609, 16.826], [-17.315, 0.094, 16.812], [-16.594, -2.569, 16.841], [-19.982, 0.824, 16.861], [-19.269, -1.869, 16.843], [-27.341, 0.485, 16.832], [-22.651, 1.713, 16.892], [-21.996, -1.076, 16.902], [-21.339, -3.743, 16.834], [-24.693, -0.269, 16.882], [-15.365, 2.052, 16.864], [-18.029, 2.788, 16.837], [-11.493, 0.112, 19.082], [-14.176, 0.887, 19.082], [-16.859, 1.661, 19.082], [-16.189, -1.05, 19.082], [-19.542, 2.436, 19.082], [-18.872, -0.275, 19.082], [-18.201, -2.986, 19.082], [-22.226, 3.21, 19.082], [-21.555, 0.5, 19.082], [-20.884, -2.211, 19.082], [-24.238, 1.274, 19.082], [-23.567, -1.437, 19.082], [-26.25, -0.662, 19.082], [-21.108, 2.048, 21.329], [-23.791, 2.823, 21.329], [-17.754, -1.437, 21.329], [-25.803, 0.887, 21.329], [-20.437, -0.662, 21.329], [-19.766, -3.373, 21.329], [-19.095, 3.985, 21.329], [-23.12, 0.112, 21.329], [-22.449, -2.599, 21.329], [-13.058, -0.275, 21.329], [-25.132, -1.824, 21.329], [-15.741, 0.5, 21.329], [-18.424, 1.274, 21.329]]}, "structure_relaxed_by_DFT": {"cell_angstrom": [[-8.72, 5.035, 0.0], [-8.72, -5.035, 0.0], [0.0, 0.0, 26.829]], "elements": ["W", "W", "W", "W", "W", "W", "W", "W", "W", "W", "W", "W", "C", "C", "C", "C", "C", "C", "C", "C", "C", "C", "C", "C", "W", "W", "W", "W", "W", "W", "W", "W", "W", "W", "W", "W", "C", "C", "C", "C", "C", "C", "C", "C", "C", "C", "C", "C", "W", "W", "W", "W", "W", "W", "W", "W", "W", "W", "W", "W", "C", "C", "C", "C", "C", "C", "C", "C", "C", "C", "C", "C", "Pd", "Pd", "Pd", "Pd", "Pd", "Pd", "Pd", "Pd", "Pd", "Pd", "Pd", "Pd", "Pd", "Pd", "Pd", "Pd", "Pd", "Pd", "Pd", "Pd", "Pd", "Pd", "Pd", "Pd", "Pd", "Pd", "Pd", "Pd", "Pd", "Pd", "Pd", "Pd", "Pd", "Pd", "Pd", "Pd", "Pd", "Pd", "Pd", "Pd", "Pd", "Pd", "Pd", "Pd", "Pd", "Pd", "Pd", "Pd", "Pd", "Pd", "Pd", "Pd"], "positions_angstrom": [[-14.534, -0.055, 12.283], [-11.612, 0.006, 12.287], [-10.196, 2.572, 12.28], [-10.146, -2.494, 12.29], [-8.764, -0.038, 12.287], [-7.341, 2.493, 12.282], [-7.198, -2.572, 12.288], [-5.849, -0.023, 12.284], [-13.122, -2.506, 12.272], [-4.284, -2.542, 12.28], [-2.903, 0.101, 12.29], [-8.71, -5.02, 12.273], [-14.57, -1.693, 10.898], [-11.634, -1.683, 10.921], [-10.175, 0.855, 10.913], [-10.165, -4.18, 10.902], [-8.696, -1.701, 10.914], [-7.29, 0.821, 10.918], [-7.255, -4.213, 10.898], [-5.782, -1.695, 10.923], [-4.386, 0.847, 10.92], [-13.081, 0.829, 10.911], [-2.902, -1.633, 10.911], [-8.731, 3.368, 10.896], [-14.534, -0.005, 9.462], [-11.627, -0.001, 9.465], [-10.176, 2.524, 9.462], [-10.172, -2.516, 9.465], [-8.722, -0.005, 9.465], [-7.278, 2.511, 9.463], [-7.258, -2.524, 9.467], [-5.817, -0.004, 9.467], [-4.369, 2.517, 9.462], [-4.354, -2.515, 9.464], [-2.91, 0.011, 9.466], [-0.0, 0.002, 9.461], [-5.813, 3.356, 8.089], [-11.627, -1.678, 8.089], [-10.173, 0.839, 8.089], [-1.453, 0.839, 8.089], [-8.72, -1.678, 8.089], [-7.267, 0.839, 8.089], [-7.267, -4.196, 8.089], [-5.813, -1.678, 8.089], [-4.36, 0.839, 8.089], [-13.08, 0.839, 8.089], [-2.907, -1.678, 8.089], [-8.72, 3.356, 8.089], [-14.537, 0.001, 6.59], [-11.63, 0.001, 6.59], [-10.177, 2.518, 6.59], [-10.177, -2.516, 6.59], [-8.723, 0.001, 6.59], [-7.27, 2.518, 6.59], [-7.27, -2.516, 6.59], [-5.817, 0.001, 6.59], [-4.363, 2.518, 6.59], [-4.363, -2.516, 6.59], [-2.91, 0.001, 6.59], [-0.003, 0.001, 6.59], [-5.82, 3.357, 5.5], [-11.633, -1.677, 5.5], [-10.18, 0.84, 5.5], [-1.46, 0.84, 5.5], [-8.727, -1.677, 5.5], [-7.273, 0.84, 5.5], [-7.273, -4.195, 5.5], [-5.82, -1.677, 5.5], [-4.367, 0.84, 5.5], [-13.087, 0.84, 5.5], [-2.913, -1.677, 5.5], [-8.727, 3.357, 5.5], [-21.039, 1.942, 14.563], [-23.53, 3.046, 14.454], [-17.603, -1.524, 14.431], [-25.502, 1.004, 14.5], [-20.463, -1.063, 14.504], [-19.583, -3.55, 14.52], [-19.265, 3.92, 14.523], [-22.999, 0.2, 14.712], [-22.817, -2.415, 14.518], [-13.085, 0.006, 14.501], [-25.446, -1.676, 14.513], [-15.908, 0.654, 14.429], [-18.587, 1.038, 14.45], [-20.699, 3.623, 16.771], [-14.638, -0.596, 16.775], [-17.318, 0.09, 16.757], [-16.59, -2.578, 16.789], [-20.001, 0.804, 16.8], [-19.253, -1.873, 16.783], [-27.301, 0.458, 16.769], [-22.665, 1.737, 16.83], [-21.981, -1.077, 16.827], [-21.33, -3.702, 16.752], [-24.671, -0.299, 16.799], [-15.365, 2.046, 16.806], [-18.046, 2.76, 16.784], [-11.493, 0.105, 19.014], [-14.176, 0.88, 19.014], [-16.859, 1.654, 19.014], [-16.189, -1.057, 19.014], [-19.542, 2.429, 19.014], [-18.872, -0.282, 19.014], [-18.201, -2.993, 19.014], [-22.226, 3.203, 19.014], [-21.555, 0.492, 19.014], [-20.884, -2.219, 19.014], [-24.238, 1.267, 19.014], [-23.567, -1.444, 19.014], [-26.25, -0.67, 19.014], [-21.108, 2.041, 21.261], [-23.791, 2.816, 21.261], [-17.754, -1.444, 21.261], [-25.803, 0.88, 21.261], [-20.437, -0.67, 21.261], [-19.766, -3.38, 21.261], [-19.095, 3.978, 21.261], [-23.12, 0.105, 21.261], [-22.449, -2.606, 21.261], [-13.058, -0.282, 21.261], [-25.132, -1.831, 21.261], [-15.741, 0.492, 21.261], [-18.424, 1.267, 21.261]]}, "work_of_adhesion_is_capped": "The calculated work to part is larger than the metal's own work of cohesion, so the work of adhesion is the latter. The work to part is the interface's, and a margin of under about 0.1 J/m² doesn't settle which would break first.", "run_times": ["search of a film's placings with PET-MAD (124 atoms): 45 s on 16 vCPUs (AMD EPYC).", "r²SCAN+rVV10 relaxation of a slab, 5 runs (52 to 124 atoms): 54 to 407 s each on 16 vCPUs (AMD EPYC)."]}